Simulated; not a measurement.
{"formula": "Mo2FePt", "space_group": "Pmmm", "property": "relaxed structure and formation energy", "method": {"name": "r²SCAN", "program": "dft", "known_error": "On magnetic metals in our tests, it missed measured formation enthalpies by 0.08 eV per atom and volumes by 2% on average. Its competing phases and elements may have used any of our builds. Put on one zero, their energies agreed within 0.13 meV per atom in nine of ten, but about one magnetic run in fifty ended in another state."}, "notes": ["A learned potential took the relaxation's first steps, and DFT finished it. No distortion of lower symmetry was looked for, except any that an order of spins or orbitals brings, so the crystal may be unstable against one.", "The values with spin–orbit coupling rest on a further run, with no atom moved and the spins started along c. All the others leave it out.", "The hull is built from a list of measured and predicted phases of these elements, in the same method. Most of those were relaxed by a learned potential and then loosely by DFT, which in a few left the potential's cell as it was.", "In our tests the cohesive energies of 22 transition metals missed by 0.4 eV per atom on average, and a compound carries its elements' errors in proportion.", "The states at the Fermi level are averaged over about 0.1 eV.", "The formation energy is relative to bcc Mo, ferromagnetic bcc Fe and fcc Pt.", "Our list of phases has no other structure of this formula, so none was compared.", "r²SCAN puts the magnetic metals Cr, Fe and Co too low in energy beside many of their compounds, so one that has been made can seem unstable, most of all where that element is among its competing phases. In our tests, the formation energies of CoSb, Co₂P, Zr₂Co, HfCo₂, FeGe, FeSi and Cr₃Si lay about 0.1 to 0.2 eV per atom above measured ones, but those of Pt's alloys with Cr or Fe (CrPt₃, FePt, FePt₃ and Fe₃Pt) lay about as far below.", "r²SCAN can give a metal moments that are too large, or that the real one lacks, and can choose the wrong order."], "structure": {"cell": {"a": 2.699, "b": 3.942, "c": 5.426}, "sites": [["Mo", "2q", 0, 0, 0.232], ["Fe", "1f", 0.5, 0.5, 0], ["Pt", "1h", 0.5, 0.5, 0.5]], "relaxed_in": "r²SCAN", "before_relaxation": {"source": "a calculated one from the Alexandria database", "space_group": "Pmmm", "cell": {"a": 2.726, "b": 3.836, "c": 5.498}, "sites": [["Mo", "2q", 0, 0, 0.2271], ["Fe", "1f", 0.5, 0.5, 0], ["Pt", "1h", 0.5, 0.5, 0.5]]}}, "values": {"formation_energy_eV_per_atom": -0.047, "energy_above_hull_meV_per_atom": 140, "cohesive_energy_eV_per_atom": 5.45, "band_gap_eV": 0.0, "states_at_fermi_level_per_eV_per_atom": 0.73, "unenhanced_sommerfeld_coefficient_mJ_per_K2_per_mol_of_atoms": 1.71, "density_g_per_cm3": 12.74, "volume_Å3_per_atom": 14.43, "magnetic_order": "antiferromagnetic", "kind_of_order_is_decided_in_this_method": true, "net_moment_μB_per_formula_unit": 0.0, "formation_energy_with_spin_orbit_eV_per_atom": -0.046, "band_gap_with_spin_orbit_eV": 0.0, "states_at_fermi_level_with_spin_orbit_per_eV_per_atom": 0.74, "dimensions_of_bonding": 3, "is_polar": false, "nearest_neighbours_Å": {"Mo–Mo": 2.52, "Fe–Fe": 2.7, "Pt–Pt": 2.7}, "neighbours": {"Mo": "4 Mo (1 at 2.52, 2 at 2.70 and 1 at 2.91 Å), 4 Fe at 2.70 Å and 4 Pt at 2.80 Å [cuboctahedron]", "Fe": "2 Fe at 2.70 Å, 8 Mo at 2.70 Å and 2 Pt at 2.71 Å [cuboctahedron]", "Pt": "2 Pt at 2.70 Å, 2 Fe at 2.71 Å and 8 Mo at 2.80 Å [cuboctahedron]"}, "lowest_mixture_of_other_formulas": [{"formula": "MoPt", "space_group": "Pmma", "share_of_atoms": 0.4, "formation_energy_eV_per_atom": -0.348, "structure_is_from": "the Materials Project"}, {"formula": "Fe5Pt", "space_group": "Cmmm", "share_of_atoms": 0.3, "formation_energy_eV_per_atom": -0.16, "structure_is_from": "Alexandria"}, {"formula": "Mo", "share_of_atoms": 0.3}], "energy_above_that_mixture_meV_per_atom": 140}, "run_times": {"relaxation_and_ground_state": ["The learned potential PET-OMat, first guess at the structure, which DFT may not use (4 atoms): 14 s on 4 vCPUs (Intel Xeon).", "r²SCAN single point, 13 runs: from 8 s (4 atoms, 144 k-points, spin-polarised) to 34 s (8 atoms, 384 k-points, spin-polarised, light settings) on 4 vCPUs (Intel Xeon), summing to 4.8 min.", "r²SCAN single point, 4 runs (spin-polarised): from 7 s to 27 s (both of those: 16 atoms, 192 k-points, light settings) on 16 vCPUs, summing to 74 s.", "r²SCAN relaxation, 4 runs (spin-polarised): from 5 s (4 atoms, 630 k-points, 6 steps) to 49 s (8 atoms, 864 k-points, 4 steps) on 16 vCPUs, summing to 1.9 min.", "r²SCAN single point with band energies (8 atoms, 864 k-points, bands at 288 k-points, spin-polarised): 52 s on 16 vCPUs (Intel Xeon).", "r²SCAN single point with density of states (8 atoms, 216 k-points, 1,728-point k-mesh for the density of states, spin-polarised): 21 s on 16 vCPUs (Intel Xeon).", "r²SCAN+SOC single point with density of states (8 atoms, 216 k-points, 1,728-point k-mesh for the density of states): 24 s on 16 vCPUs (AMD EPYC).", "Together these used 96 vCPU-minutes."]}}